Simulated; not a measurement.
{"formula": "ZnSc2O4", "space_group": "Fd-3m", "property": "thermal expansion", "method": {"name": "the quasi-harmonic approximation to first order (Grüneisen's relation), by finite displacements in r²SCAN", "program": "The DFT code for the forces and stresses, with our own scripts for the phonons and their sums", "known_error": "In our test of r²SCAN on 31 insulators without moments, mostly simple and all bonded in three dimensions, the mean coefficient near 300 K was typically 9% from the measured one, and nine in ten were within 20%."}, "notes": ["The phonons are frozen waves at one special wavevector, in a supercell of 28 atoms, with the crystal pulled and pushed by up to 0.8%.", "The modes and the stiffness are kept as at 0 K, so above 300 K a real crystal's coefficient usually rises further than these do.", "The full quasi-harmonic approximation, which lets the crystal soften as it swells and here, as a simplification, takes each frequency as a straight line in the strain, tends to overshoot in insulators.", "In our test, a finer set of wavevectors typically moved the Grüneisen parameter of a group of modes by under 0.1, but by up to 0.4, and its mean frequency by up to 6%.", "The listed modes are at the volume of 0 K, and their Grüneisen parameters are for pressure from all sides. A single mode's is less sure than a group's, above all at a low frequency.", "Left out are defects, melting and other changes of phase, and any anharmonicity beyond the modes' shift with strain.", "A mean coefficient is over the directions, and at one temperature unless a range is named. The bulk moduli are Reuss's bound. Those at 0 and 300 K are the static lattice's at those temperatures' volumes, so they have only the softening that comes from swelling. The modes are grouped by frequency, and their Grüneisen parameters are weighted by heat capacity. Those, the thermal pressures and any compliances are at the volume of 0 K with zero-point motion, and the mean coefficient is the thermal pressure over three times the modulus there.", "The remaining notes are on the crystal's structure and ground state.", "The gap in r²SCAN is typically 20 to 30% too narrow, by our tests."], "values": {"mean_linear_expansion_at_300_K_1e-6_per_K": 7.1, "mean_linear_expansion_by_temperature_1e-6_per_K": {"100 K": 2.0, "200 K": 5.3, "300 K": 7.1, "400 K": 7.9, "500 K": 8.4, "700 K": 8.8, "1000 K": 9.1, "1300 K": 9.2}, "mean_linear_expansion_from_300_to_1000_K_1e-6_per_K": 8.6, "fully_quasi_harmonic_expansion_at_300_K_1e-6_per_K": 7.3, "mean_gruneisen_parameter_at_300_K": 1.27, "mean_frequency_by_third_of_the_modes_cm-1": {"lowest": 184, "middle": 369, "highest": 512}, "gruneisen_parameter_by_third_of_the_modes": {"lowest": 1.1, "middle": 1.3, "highest": 1.5}, "part_of_mean_expansion_by_third_of_the_modes_1e-6_per_K": {"lowest": 2.5, "middle": 2.4, "highest": 2.2}, "thermal_pressure_at_300_K_MPa_per_K": 3.4, "zero_point_swelling_percent_of_volume": 0.75, "volume_at_300_K_Å3_per_atom": 11.99, "density_at_300_K_g_per_cm3": 4.34, "static_bulk_modulus_GPa": 165, "bulk_modulus_at_0_K_GPa": 160, "bulk_modulus_at_300_K_GPa": 159, "heat_capacity_at_constant_pressure_at_300_K_J_per_K_mol_atoms": 19.5, "specific_heat_at_300_K_J_per_g_K": 0.623, "calculated_wavevectors": [{"at": "X", "modes_as_cm-1_and_gruneisen_parameter": [[121, -1.0], [121, -1.0], [122, 0.5], [122, 0.5], [154, 2.2], [154, 2.2], [155, 2.0], [155, 2.0], [212, 0.96], [212, 0.96], [260, 1.87], [260, 1.87], [263, 1.25], [263, 1.25], [292, 0.54], [292, 0.54], [343, 1.86], [343, 1.86], [371, 1.29], [371, 1.29], [384, 1.72], [384, 1.72], [389, 1.51], [389, 1.51], [399, 0.83], [399, 0.83], [406, 1.3], [406, 1.3], [416, 1.18], [416, 1.18], [450, 2.27], [450, 2.27], [470, 1.94], [470, 1.94], [498, 1.71], [498, 1.71], [551, 0.79], [551, 0.79], [593, 1.41], [593, 1.41], [606, 1.02], [606, 1.02]]}]}, "structure": {"origin_choice": 2, "cell": {"a": 8.727}, "sites": [["Zn", "8a", 0.125, 0.125, 0.125], ["Sc", "16d", 0.5, 0.5, 0.5], ["O", "32e", 0.2587, 0.2587, 0.2587]], "relaxed_in": "r²SCAN", "starting_structure": "a calculated one from the Open Quantum Materials Database"}, "ground_state": {"method": "r²SCAN", "program": "dft", "energy_above_hull_meV_per_atom": 41, "magnetic_order": "none"}, "notes_on_the_results": {"notes": ["The wavevectors were chosen by the learned potentials PET-OMAD and PET-MAD, which give 7.1 and 6.8 × 10⁻⁶/K for the mean coefficient at 300 K, on structures that the potentials relaxed and DFT didn't. In our tests such a set typically missed a denser one's mean coefficient by 1%, and one time in ten by 4%.", "Modes with a negative Grüneisen parameter cancel 4% of what the rest adds to the mean coefficient.", "In DFT the crystal has no imaginary mode at the wavevectors that were calculated for these numbers, near the volume that zero-point motion gives it. It is stable throughout the zone in the learned potentials PET-OMAD, PET-MAD and PET-OMat, on structures that the potentials relaxed and DFT didn't.", "A separate calculation of its harmonic spectrum, by frozen waves, found no imaginary mode at its own wavevectors."]}, "run_times": {"this_property": ["The learned potential PET-OMAD, relaxation, and quasi-harmonic phonons in supercells (14-atom unit cell): 1.8 min on 4 vCPUs (AMD EPYC).", "The learned potential PET-MAD, relaxation, and quasi-harmonic phonons in supercells (14-atom unit cell): 1.9 min on 4 vCPUs (AMD EPYC).", "The learned potential PET-OMat, relaxation, and quasi-harmonic phonons in supercells (14-atom unit cell): 1.8 min on 4 vCPUs (AMD EPYC).", "r²SCAN single point, 8 runs (14 atoms, 5×5×5 k-mesh): 4 to 10 s each on 4 vCPUs, summing to 53 s.", "r²SCAN single point, 8 runs (28 atoms, 36 k-points): 9 to 34 s each on 16 vCPUs, summing to 2.3 min.", "Together these used 61 vCPU-minutes."]}}